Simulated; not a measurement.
{"formula": "Na5PbO4", "space_group": "Pmmn", "property": "relaxed structure and formation energy", "method": {"name": "r²SCAN", "program": "our DFT code", "known_error": "On oxides and halides in our tests, it missed measured formation enthalpies by 0.07 eV per atom and volumes by 1% on average. Its competing phases and elements may have used any of our builds. Put on one zero, their energies agreed within 0.13 meV per atom in nine of ten, but about one magnetic run in fifty ended in another state."}, "notes": ["A learned potential took the relaxation's first steps, and DFT finished it. No distortion of lower symmetry was looked for, except any that an order of spins or orbitals brings, so the crystal may be unstable against one.", "The values with spin–orbit coupling rest on a further run, with no atom moved and the spins started along c. All the others leave it out. In our tests on six compounds, our DFT code and VASP differed by 0.01 eV per atom on average in the coupling's effect on the formation energy.", "The hull is built from a list of measured and predicted phases of these elements, in the same method. Most of those were relaxed by a learned potential and then loosely by DFT, which in a few left the potential's cell as it was.", "Without spin–orbit coupling, which lowers free atoms of Tl, Pb, Bi and Po, the cohesive energy is too high.", "A label such as Na1 counts that element's sites, in the structure's order.", "The formation energy is relative to bcc Na, fcc Pb and O₂ molecules.", "Our list of phases has no other structure of this formula, so none was compared.", "Its gap is called direct or indirect in the zone of the magnetic cell, which is twice as large as the crystal's primitive cell and folds its bands.", "r²SCAN can choose the wrong magnetic order, or give one to a crystal that really has none."], "caution": "Some of these results are doubtful; see the notes after them.", "structure": {"origin_choice": 2, "cell": {"a": 7.329, "b": 7.975, "c": 5.507}, "sites": [["Na", "2a", 0.25, 0.25, 0.2092], ["Na", "8g", 0.0088, 0.5576, 0.2546], ["Pb", "2b", 0.25, 0.75, 0.8023], ["O", "4e", 0.25, 0.4967, 0.9861], ["O", "4f", 0.5143, 0.25, 0.4339]], "relaxed_in": "r²SCAN", "before_relaxation": {"source": "a calculated one from the Alexandria database", "space_group": "Pmmn", "origin_choice": 2, "cell": {"a": 7.498, "b": 8.032, "c": 5.61}, "sites": [["Na", "2a", 0.25, 0.25, 0.2071], ["Na", "8g", 0.0086, 0.5578, 0.2534], ["Pb", "2b", 0.25, 0.75, 0.7879], ["O", "4e", 0.25, 0.5053, 0.9871], ["O", "4f", 0.5092, 0.25, 0.4348]]}}, "values": {"formation_energy_eV_per_atom": -1.356, "energy_above_hull_meV_per_atom": 71, "cohesive_energy_eV_per_atom": 3.31, "band_gap_eV": 0.37, "gap_is_direct": false, "least_direct_gap_eV": 0.52, "density_g_per_cm3": 3.98, "volume_Å3_per_atom": 16.09, "magnetic_order": "antiferromagnetic", "kind_of_order_is_decided_in_this_method": true, "net_moment_μB_per_formula_unit": 0.0, "formation_energy_with_spin_orbit_eV_per_atom": -1.336, "band_gap_with_spin_orbit_eV": 0.37, "dimensions_of_bonding": 3, "is_polar": false, "nearest_neighbours_Å": {"Pb–O": 2.16, "Na–O": 2.3}, "neighbours": {"Na1": "4 O (2 at 2.30 and 2 at 2.32 Å) [NaO₄ tetrahedron, angles 107 to 116°]", "Na2": "4 O (3 at 2.30 to 2.36 and 1 at 2.65 Å) [NaO₄, with angles of 89 to 126°]", "Pb": "4 O (2 at 2.16 and 2 at 2.26 Å) [PbO₄ tetrahedron, angles 106 to 127°]", "O1": "1 Pb at 2.26 Å and 5 Na (1 at 2.32, 2 at 2.35 and 2 at 2.36 Å)", "O2": "1 Pb at 2.16 Å and 5 Na (3 at 2.30 and 2 at 2.65 Å)"}, "shortest_distances_of_other_pairs_Å": {"Na–Na": 2.86, "Na–Pb": 3.12}, "lowest_mixture_of_other_formulas": [{"formula": "Na6PbO5", "space_group": "I4mm", "share_of_atoms": 0.6, "formation_energy_eV_per_atom": -1.433, "structure_is_from": "the Materials Project"}, {"formula": "Na6Pb2O5", "space_group": "P-1", "share_of_atoms": 0.325, "formation_energy_eV_per_atom": -1.433, "structure_is_by_analogy": true}, {"formula": "Na2O", "space_group": "Fm-3m", "share_of_atoms": 0.075, "formation_energy_eV_per_atom": -1.356, "structure_is_from": "the Materials Project"}], "energy_above_that_mixture_meV_per_atom": 71}, "notes_on_the_results": {"notes": ["Through its 4 O, Na1 shares edges with 4 Na, and corners with 8 Na (Na–O–Na 98 to 113°) and 4 Pb. Through its 4 O, Na2 shares edges with 3 Na and 1 Pb, and corners with 10 Na (Na–O–Na 84 to 175°) and 2 Pb. Through its 4 O, Pb shares edges with 4 Na, and corners with 12 Na.", "The relaxed crystal is itself among the listed phases, one from Alexandria.", "Spin–orbit coupling changes the gap by at most a third, and on average narrows the direct gaps by under a third of the least one, so the bands are taken not to be inverted by it. Its band edges weren't searched for again with spin–orbit coupling, so its gap with that may be too wide.", "In r²SCAN, a gap as narrow as this crystal's is often half the real one, or less.", "By the formula's charges, its Pb has a partly filled s shell, so in the real crystal those ions may split into two valences, and have no moments. In our tests the lowest forms of BaBiO₃, SrBiO₃ and BiO₂ had two Bi sites and no moments."]}, "run_times": {"relaxation_and_ground_state": ["The learned potential PET-MAD, first guess at the structure, which DFT may not use (20 atoms): 24 s on 4 vCPUs (Intel Xeon).", "Our DFT code, r²SCAN single point, 2 runs (20 atoms): 22 s (36 k-points, spin-polarised) and 29 s (120 k-points, light settings) on 4 vCPUs (Intel Xeon).", "Our DFT code, r²SCAN single point, 21 runs (spin-polarised): from 6 s (20 atoms, 120 k-points, light settings) to 83 s (40 atoms, 150 k-points) on 16 vCPUs, summing to 9.6 min.", "Our DFT code, r²SCAN relaxation (20 atoms, 120 k-points, spin-polarised, 5 steps): 22 s on 16 vCPUs (Intel Xeon).", "Our DFT code, r²SCAN single point with band energies, 3 runs (40 atoms, spin-polarised): from 40 s (24 k-points, bands at 14 k-points) to 3.3 min (150 k-points, bands at 73 k-points) on 16 vCPUs, summing to 5.0 min.", "Our DFT code, r²SCAN+SOC single point with band energies (40 atoms, 24 k-points, bands at 14 k-points): 73 s on 16 vCPUs (AMD EPYC).", "Together these used 4.4 vCPU-hours."]}}